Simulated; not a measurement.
{"formula": "ScZr3", "space_group": "Pmm2", "property": "orbital make-up of the electronic states", "method": {"name": "r²SCAN, with Löwdin's projections of the states", "program": "our DFT code", "known_error": "In our tests on 61 crystals, our DFT code and VASP agreed within 0.05 eV on a centre and 1 point on a share nine times in ten, but another choice of orbitals often changes a share by 10 to 60% of itself, and typically moves a centre by 0.1 eV, or by 0.3 for an early metal's d and 0.7 for a metal's p."}, "notes": ["Our DFT code projects the states on free atoms' orbitals, made orthogonal by Löwdin's method, and our own script averages over energy, so counts and shares are approximate.", "A shell's centre is the mean energy of the middle 80% of its filled states, over all its element's atoms, and its marks are the means around their 10% and 90% points. Its count includes its share of the bonds, so a formally empty shell has one too.", "Energies are from the Fermi level, and states are counted down to −17 eV. A shell may have gaps between its marks, so its centre is a mean and needn't be a level. Weight in a distant band can pull a mark far out, and the centre too.", "Densities of states are of both spins, and are converged to about 5%, except beside narrow peaks and in dips. Those at the Fermi level are averaged over about 0.1 eV, so beside a steep edge they take in its tail.", "The rest of the states lies in shells that aren't named, such as most elements' outer s, or in no orbital, as between the atoms. Most metals' empty p shells aren't projected on, so their neighbours' counts and shares take in part of that weight.", "The d shell of Sc is wide enough to take in part of the neighbours' states, so its weight in the filled states and at the Fermi level can be too high."], "caution": "The crystal's structure or ground state is in some doubt; see the notes after the results.", "structure": {"cell": {"a": 3.258, "b": 5.121, "c": 5.666}, "sites": [["Sc", "1a", 0, 0, 0], ["Zr", "1b", 0, 0.5, 0.3296], ["Zr", "1c", 0.5, 0, 0.4957], ["Zr", "1d", 0.5, 0.5, 0.8265]], "relaxed_in": "r²SCAN", "starting_structure": "a calculated one from the Alexandria database"}, "values": {"filled_shells": {"Sc 3d": {"electrons_per_atom": 1.8, "centre_eV": -1.06, "lower_mark_eV": -2.3, "upper_mark_eV": -0.2}, "Zr 4d": {"electrons_per_atom": 3.1, "centre_eV": -1.26, "lower_mark_eV": -2.5, "upper_mark_eV": -0.3}}, "states_at_the_fermi_level_per_eV_per_atom": 0.71, "mean_states_per_eV_per_atom_in_ranges_from_the_fermi_level": {"−1.5 to 0 eV": 1.26, "−0.3 to 0 eV": 1.19, "0 to 0.3 eV": 0.66, "0 to 1.5 eV": 1.36}, "shares_at_the_fermi_level_percent": {"Zr 4d": 73, "Sc 3d": 16, "the rest": 11}, "states_at_the_fermi_level_per_eV_per_atom_of_its_element": {"Sc 3d": 0.46, "Zr 4d": 0.69}}, "ground_state": {"method": "r²SCAN", "program": "our DFT code", "energy_above_hull_meV_per_atom": 17, "magnetic_order": "none"}, "notes_on_the_results": {"notes": ["Within 1.5 eV of the Fermi level the density of states, per eV and atom and averaged over about 0.1 eV, is highest (1.97) at +1.45 eV. Within 1.5 eV of the Fermi level it is lowest (0.66) at +0.20 eV.", "The remaining notes are on the crystal's structure and ground state.", "Another structure of this formula, one from the Materials Project in space group P6_3/mmc, lies 10 meV per atom below the crystal."]}, "run_times": {"this_property": ["Our DFT code, r²SCAN single point with density of states (4 atoms, 539 k-points, 3,120-point k-mesh for the density of states): 72 s on 4 vCPUs (Intel Xeon)."]}}